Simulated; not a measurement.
{"formula": "Pb4Zr3TiO12", "space_group": "Cm", "property": "dielectric response", "method": {"name": "r²SCAN perturbation theory, at 0 K", "program": "dft", "known_error": "In our tests of r²SCAN on salts of Pb or Bi, without spin–orbit coupling, the static permittivity was typically 17% from the measured one and up to 68% (12 crystals), and no electronic permittivity under 10 was compared with a measurement."}, "notes": ["r²SCAN can greatly overstate the polar distortion of a salt of Pb or Bi, and the frequencies and the static permittivity may then be well off.", "The indices and the reflectance, at normal incidence, hold well below the gap and above the vibrations, and the polarisability is by Clausius and Mossotti's relation. A single permittivity is a mean over directions, and the single index and the reflectance follow from the mean electronic permittivity. The principal indices are listed lowest first, and the birefringence is their spread.", "Tensors have x along a and y in the plane of a and b, and a Born tensor is that of the atom at its site's listed position, with a row for each direction of the field. An element's sites are numbered in the structure's order.", "The listed frequencies are harmonic, at Γ and transverse, with each degenerate set given once. Stability away from Γ wasn't calculated.", "The static permittivity is for a cell that keeps its shape, so it leaves out any part from a piezoelectric strain.", "The remaining notes are on the crystal's structure and ground state.", "In a wide-gap oxide of Ti, V, Nb, Ta, Mo or W, the gap in r²SCAN is typically 0 to 15% below the measured edge of absorption, by our tests.", "With spin–orbit coupling a gap in r²SCAN is usually too narrow, so it needn't be nearer the real one than the gap without."], "caution": "Some of these results are doubtful; see the notes after them.", "values": {"static_permittivity": 54.0, "electronic_permittivity": 5.6, "ionic_permittivity": 48.4, "refractive_index": 2.37, "principal_refractive_indices": [2.308, 2.393, 2.396], "birefringence": 0.088, "reflectance_below_the_gap": 0.165, "electronic_polarisability_Å3_per_formula_unit": 41.2, "static_permittivity_tensor": [[44.1, 0, 23.6], [0, 71.2, 0], [23.6, 0, 46.6]], "electronic_permittivity_tensor": [[5.51, 0, 0.21], [0, 5.73, 0], [0.21, 0, 5.56]], "born_charges_e": [{"site": "Pb1", "mean": 3.34, "tensor": [[3.31, 0, 0.02], [0, 3.31, 0], [0.21, 0, 3.4]]}, {"site": "Pb2", "mean": 3.38, "tensor": [[3.48, 0, 0.04], [0, 3.36, 0], [0.03, 0, 3.31]]}, {"site": "Pb3", "mean": 3.41, "tensor": [[3.39, 0.13, 0.09], [0.04, 3.53, 0.04], [0.01, -0.06, 3.3]]}, {"site": "Zr1", "mean": 5.85, "tensor": [[5.63, 0, 0.24], [0, 6.09, 0], [0.23, 0, 5.82]]}, {"site": "Zr2", "mean": 5.8, "tensor": [[5.66, -0.05, 0.27], [0.06, 5.93, 0.07], [0.35, 0.19, 5.79]]}, {"site": "Ti", "mean": 5.25, "tensor": [[4.93, 0, 0.89], [0, 5.7, 0], [0.66, 0, 5.11]]}, {"site": "O1", "mean": -2.83, "tensor": [[-2.26, 0, -0.87], [0, -1.82, 0], [-0.62, 0, -4.4]]}, {"site": "O2", "mean": -3.04, "tensor": [[-2.49, 0, -0.27], [0, -2.07, 0], [-0.32, 0, -4.56]]}, {"site": "O3", "mean": -3.04, "tensor": [[-3.2, -1.11, 0.01], [-1.04, -3.69, -0.33], [0.03, -0.31, -2.24]]}, {"site": "O4", "mean": -3.0, "tensor": [[-3.16, 1.06, -0.02], [1.07, -3.53, 0.33], [-0.03, 0.4, -2.32]]}, {"site": "O5", "mean": -2.98, "tensor": [[-3.04, -1.18, -0.16], [-1.24, -3.72, -0.58], [-0.21, -0.64, -2.17]]}, {"site": "O6", "mean": -3.1, "tensor": [[-3.4, 1.15, 0.07], [1.14, -3.69, 0.34], [0.06, 0.3, -2.2]]}, {"site": "O7", "mean": -3.06, "tensor": [[-2.56, -0.1, -0.29], [-0.13, -2.12, -0.07], [-0.31, -0.08, -4.5]]}], "infrared_active_frequencies_cm-1": [27, 34, 38, 56, 69, 70, 76, 80, 83, 84, 90, 92, 129, 131, 132, 133, 147, 171, 174, 197, 199, 213, 221, 222, 223, 231, 237, 238, 251, 265, 265, 274, 282, 286, 290, 294, 302, 312, 313, 331, 337, 361, 430, 437, 448, 472, 480, 512, 514, 515, 540, 567, 567, 587, 714, 718, 779], "permittivity_that_each_adds": [1.15, 0.01, 0.03, 0.01, 0.0, 0.06, 0.32, 5.37, 7.33, 13.2, 1.87, 0.19, 0.2, 0.21, 0.1, 0.01, 0.51, 0.75, 0.01, 1.38, 0.37, 2.68, 0.05, 2.12, 2.31, 0.82, 0.06, 0.05, 0.19, 0.28, 2.11, 0.46, 0.06, 0.91, 0.05, 0.06, 0.02, 0.04, 0.01, 0.75, 0.12, 0.09, 0.01, 0.0, 0.02, 0.25, 0.3, 0.25, 0.29, 0.26, 0.27, 0.23, 0.01, 0.18, 0.0, 0.0, 0.0], "other_optical_frequencies_cm-1": [], "highest_polar_longitudinal_frequency_cm-1": 779}, "measured": ["Measured on PbZr0.75Ti0.25O3 (alloy): static permittivity 380 (ceramic, doped with 1 mol% Nb2O5)."], "structure": {"cell": {"a": 11.717, "b": 11.62, "c": 4.187, "beta": 91.04}, "sites": [["Pb", "2a", 0, 0, 0], ["Pb", "2a", 0.4882, 0, 0.0007], ["Pb", "4b", 0.2388, 0.2431, 0.9941], ["Zr", "2a", 0.7169, 0, 0.5518], ["Zr", "4b", 0.4684, 0.2524, 0.5506], ["Ti", "2a", 0.2217, 0, 0.5313], ["O", "2a", 0.2031, 0, 0.1003], ["O", "2a", 0.697, 0, 0.0725], ["O", "4b", 0.0772, 0.3811, 0.5991], ["O", "4b", 0.085, 0.1171, 0.6028], ["O", "4b", 0.324, 0.1224, 0.5955], ["O", "4b", 0.3277, 0.3656, 0.5997], ["O", "4b", 0.4475, 0.2468, 0.0699]], "relaxed_in": "r²SCAN", "starting_structure": "a calculated one from the Open Quantum Materials Database"}, "ground_state": {"method": "r²SCAN", "program": "dft", "energy_above_hull_meV_per_atom": 34, "magnetic_order": "none"}, "notes_on_the_results": {"notes": ["The k-mesh may be coarse for the vibrations. It wasn't refined further, since a small error in their forces would change the static permittivity by under 4%.", "Of the 48.4 that the ions add to the mean permittivity, 13.2 comes from the vibration at 84 cm⁻¹ (kinetic energy 43% O, 37% Pb and 18% Zr), 7.33 from that at 83 cm⁻¹ (62% Pb, 23% O and 13% Zr) and 5.37 from that at 80 cm⁻¹ (75% Pb and 15% O). The lowest vibration that adds 0.1 or more is at 27 cm⁻¹ (91% Pb), and adds 1.15. The polar vibrations' mean frequency, weighted by what each adds and taken over inverse squares, is 89 cm⁻¹.", "The lowest optical vibration's kinetic energy is 91% Pb, and the highest one's 99% O."]}, "run_times": {"this_property": ["r²SCAN DFPT Γ-point phonons, permittivity and Born charges with their ground state (20 atoms, 40 k-points, further k-points of its own for the field's response): 85 s on 16 vCPUs (AMD EPYC)."]}}